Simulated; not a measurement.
{"formula": "La4N2Se3", "space_group": "C2/c", "property": "point defect", "of": {"defect": "interstitial N"}, "method": {"name": "r²SCAN+rVV10 supercell at one k-point, searched from several starting structures in PBEsol, corrected for its size, and set against HSE06's band edges", "program": "VASP 6.6.1, with our DFT code for the band edges and the permittivity, and pydefect 0.10.1 for the correction"}, "notes": ["Charges from +3 to −3 were calculated, in a supercell of 54 atoms whose images lie 10.3 Å apart. There, at one mean-value k-point, away from Γ, VASP relaxed 24 defect structures with PBEsol, and then, with r²SCAN+rVV10, the best at each charge that the defect held. A relaxation stops, often at its first step in the second functional, once it is predicted to gain under 4 meV more in the first or 8 meV in the second, and that gain is counted. One that runs out of steps may have up to 50 meV left. The size correction (after Kumagai and Oba) uses a static permittivity of 15 to 23 by axis.", "The remaining notes are on the crystal's structure and ground state.", "The gap in r²SCAN+rVV10 is typically 20 to 30% too narrow, by our tests."], "caution": "Some of these results are doubtful; see the notes after them.", "structure": {"cell": {"a": 13.347, "b": 10.342, "c": 6.57, "beta": 89.96}, "sites": [["La", "8f", 0.1255, 0.1816, 0.0295], ["La", "8f", 0.1647, 0.422, 0.5741], ["N", "8f", 0.2058, 0.3745, 0.9164], ["Se", "4e", 0, 0.4031, 0.25], ["Se", "8f", 0.1162, 0.1308, 0.5356]], "relaxed_in": "r²SCAN+rVV10", "starting_structure": "a calculated one from the Materials Project"}, "values": {"host_band_gap_eV": 2.39, "stable_charges": [3, 1, 0, -1, -3], "further_charges_may_be_stable": true, "transition_levels": [{"charges": "+3/+1", "above_valence_band_eV": 0.81, "below_conduction_band_eV": 1.57}, {"charges": "+1/0", "above_valence_band_eV": 1.32, "below_conduction_band_eV": 1.06}, {"charges": "0/-1", "above_valence_band_eV": 1.39, "below_conduction_band_eV": 0.99}, {"charges": "-1/-3", "above_valence_band_eV": 2.02, "below_conduction_band_eV": 0.36}], "formation_energy_with_fermi_level_at_valence_band_top_eV": {"+3": -0.37, "+2": 0.56, "+1": 1.26, "0": 2.58, "-1": 3.98, "-2": 6.43, "-3": 8.03}, "formation_energy_with_fermi_level_in_mid_gap_eV": 2.45, "growth_for_these_energies": {"favours_the_defect": "most", "chemical_potentials_from_elements_at_0_K_eV": {"N": -1.03}, "in_equilibrium_with": ["N₂ gas at 1000 K and 1 bar"]}, "opposite_growth": {"chemical_potentials_from_elements_at_0_K_eV": {"N": -2.57}, "in_equilibrium_with": ["solid LaSe from the Materials Project", "solid La₃N₂Se from OQMD"], "adds_to_formation_energy_eV": 1.54}, "unpaired_electrons": {"+3": 0, "+1": null, "0": 1, "-1": 0, "-3": 0}, "capture_of_a_carrier": {"charge_before": 0, "captures": "hole", "zero_phonon_line_eV": 1.32, "relaxation_energy_eV": 0.93, "mean_phonon_energy_meV": 50, "huang_rhys_factor": null, "classical_barrier_to_nonradiative_capture_eV": 0.04, "emission_peak_if_radiative_eV": null, "emission_width_at_300_K_eV": null}}, "ground_state": {"method": "r²SCAN+rVV10", "program": "our DFT code", "energy_above_hull_meV_per_atom": 0, "magnetic_order": "none"}, "notes_on_the_results": {"notes": ["Aligned by the mean electrostatic potential, HSE06's valence-band top lies 0.33 eV below r²SCAN+rVV10's, and its conduction-band bottom 0.18 eV above r²SCAN+rVV10's, whose gap is 1.88 eV with the supercell's settings. Unless it is said below, a deep level stays put while those edges move, so its depth changes by that edge's shift.", "The level (+3/+1) takes more than one electron at once (negative U), and there the charge +2 lies 0.11 eV higher. The level (−1/−3) takes more than one electron at once (negative U), and there the charge −2 lies 0.43 eV higher.", "At a charge of −3, it has 4 La at 2.40 Å. At a charge of −1, it has 1 N at 1.44 Å. At a charge of 0, with one unpaired electron and 47% of the atoms' spin on one N, it has 1 N at 1.36 Å. At a charge of +1, it has 2 N at 1.51 Å. At a charge of +3, it has 2 N at 1.32 Å, and one La atom has moved 0.9 Å away from it.", "From its element at 0 K, whatever else that would form, it costs 1.03 eV less.", "At a charge of 0 the defect can capture a hole from the valence-band top, which frees 1.32 eV. The atoms then move, by 11.8 amu^½ Å in mass-weighted distance, and give 0.93 eV to phonons, so the emission peaks at 0.40 eV. Of that relaxation, 0.10 eV is the correction for the cell's size, mostly for the ions' polarisation beyond it. The motion and its forces are only those within the cell. By the forces that set off that motion, the phonons' mean energy is 50 meV, and so the Huang–Rhys factor is 18. That makes the band 0.51 eV wide at half its height in the cold, and 0.59 eV at 300 K. The two states' parabolas cross 0.04 eV up, which is the classical barrier to capture without light. Any error in HSE06's gap passes into these energies. Stiff modes rule the phonons' mean energy, and far softer ones the atoms' motion, so that Huang–Rhys factor can't be trusted. By these energies so much of what the capture frees goes to phonons that it would hardly give light, so its peak and width are only for information. The hole is taken from its band's edge, though by this method it first traps itself in this crystal, by perhaps 0.17 eV, which would lower the zero-phonon line by as much. In our tests in GaN, this method's emission peaks were 0.15 to 0.9 eV too low.", "The spin isn't settled, since with two unpaired electrons the charge of +1 lies only about 0.01 eV higher than with none. Much of the conduction-band bottom lies on La, whose 4f levels r²SCAN+rVV10 misplaces, so the defect's levels are less sure than usual. The search stops at a charge of +3, though the defect has more electrons to lose. So a level may be missing, and the formation energy too high where the Fermi level is low.", "N₂ is taken as no richer than at 1000 K and 1 bar, and all else is at 0 K. With the Fermi level less than 0.12 eV above the valence-band top its energy is below zero, so it would form until it had pushed the Fermi level back.", "The charge 0 is stable by only 0.03 eV, which is within this method's error, so it may not be stable at all. Each charge's spin was chosen at a k-point that splits degenerate levels, and in PBEsol unless another came close there, so a higher one may be the true one. Only its likeliest places were calculated, so a lower one may have been missed. Only the nearest neighbours are listed, so longer bonds may be left out.", "Another form of this crystal is 2 meV per atom lower, so this one may be unstable to a distortion that this supercell can't hold."], "on_the_method": {"known_error": "This sort of defect wasn't checked systematically, but donors' levels deeper than 0.1 eV were 0.4 eV from measured ones on average, and anion vacancies' 0.6 eV; formation energies were 0.5 eV off for Schottky and Frenkel pairs, nearly all in halides, and a like calculation of neutral oxygen vacancies was 0.8 eV off."}}, "run_times": {"this_property": ["Our DFT code, r²SCAN single point (18 atoms, 24 k-points): 17 s on 4 vCPUs (AMD EPYC).", "Our DFT code, r²SCAN single point (18 atoms, 90 k-points): 15 s on 16 vCPUs (AMD EPYC).", "Our DFT code, r²SCAN single point with band energies, 3 runs (18 atoms, 24 k-points): from 12 s (bands at 63 k-points) to 19 s (bands at 66 k-points) on 16 vCPUs, summing to 46 s.", "Our DFT code, r²SCAN single point with band energies (18 atoms, 24 k-points, bands at 15 k-points): 21 s on 4 vCPUs (AMD EPYC).", "Our DFT code, HSE06 single point with band energies (18 atoms, 36 k-points, bands at 5 k-points): 4.5 min on 32 vCPUs (AMD EPYC).", "Our DFT code, r²SCAN single point with band energies (18 atoms, 50 k-points, bands at 4 k-points): 31 s on 4 vCPUs (AMD EPYC).", "Our DFT code, r²SCAN DFPT Γ-point phonons, permittivity and Born charges with their ground state (18 atoms, 32 k-points, further k-points of its own for the field's response): 83 s on 16 vCPUs (AMD EPYC).", "pydefect, finite-size charge corrections, 31 runs: 2 to 4 s each on 4 vCPUs (AMD EPYC), summing to 71 s.", "Its runs, timed or not, include those on the perfect crystal, and any on an element, but not those behind its hull of competing phases."]}}